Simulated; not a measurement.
{"film": "amorphous InGaZnO₄ of low density (4.75 g/cm³)", "defect": "one H in an oxygen vacancy", "method": "Plane-wave PAW DFT in VASP 6.6.1, with the potentials In_d, Ga_d_GW, Zn, O and H, at 450 eV, in a periodic amorphous cell of about 72 metal atoms, made self-consistent at the one k-point (¼, ¼, ¼). Each run begins with a rough one in PBEsol, which in a charged cell gives a BRMIX warning, as it starts from neutral atoms. Every run is a single point at a structure that r²SCAN relaxed in our DFT code, in a cell that a learned potential had quenched. A defect's structure is a minimum from a search about one site. It needn't be the lowest there, nor its charge the stable one. The cell has one defect for about 100 O, and a uniform background cancels any charge. Its O are matched to the perfect film's by the least movement, which also names any vacant site, and a distance from the defect is from the nearest of that site and its H. r²SCAN and LAK are meta-GGAs, and HSE06 is a screened hybrid. A quadrupole coupling, as NMR sees it, is C_Q = eQV_zz/h, where V_zz is the largest principal value in size of the electric field gradient at the nucleus, with the atoms at rest and no spin. η is that tensor's asymmetry, from 0 to 1, and near 1 the sign of C_Q means little. Q is 2.85783 for ²H, −25.58 for ¹⁷O, 772 for ¹¹⁵In, 107 for ⁷¹Ga and 122 for ⁶⁷Zn, in mb (Pyykkö, Mol. Phys. 116, 1328, 2018), the last good to 8%. The cores are frozen, so their polarisation is left out. The atoms described are any H, any hydroxyl's O, the nearest metal to any H on metal and, where electrons are trapped, the nearby metal or pair of metals whose spheres gain most s electrons in r²SCAN. Beside an H, those must also match the metals that hold the electrons in our DFT code. If that leaves no O or no metal, the most changed one is added, which is that within 4 Å whose 1s level the defect moves most, up or down. In, Ga and Zn count as bonded to O within 2.65, 2.35 and 2.5 Å, and to H within 2.45, 2.2 and 2.25, and H to O within 1.3.", "film's_making": "The film is modelled by 8 cubic, periodic and stoichiometric cells of 168 atoms, with no surface and no hydrogen of their own. A learned potential cooled each from a melt, at 10 K/ps from 1,900 to 700 K, in a swollen box that it then released, which left it less dense, with wider voids. r²SCAN relaxed the cells to zero pressure, though a cube keeps a shear stress of about 1 GPa, and aged them: it put a vacancy (neutral, and +2) or a proton at each O, or a hydride beside each metal atom, relaxed, undid that and relaxed again, and kept any form that was over 0.04 eV lower with no O–O or metal–metal bond. A wider search can still find lower ones. A sputtered or ALD film isn't made so, and its structure may differ.", "known_errors": "Against PySCF's r²SCAN with all electrons in 11 small molecules, the gradients at In, Ga and Zn were on average 10 to 12% too small with the usual potentials, and 2 to 4% with semicore ones, which free the next s and p shells. With either they were about 4% too small at O, and 3% too large at H. In four cells of amorphous InGaZnO₄, semicore potentials raised In's by 10%, Ga's by 9% and Zn's by 4%. No value here is corrected for that. In five defects' cells with the usual potentials, a cutoff of 600 eV or four k-points moved an element's in r²SCAN by under 1% on average. No larger cell was tried, and no second code has repeated a film.", "lab_check": "Against seven measured couplings of Zn, Ga and O in crystalline oxides and hydroxides, r²SCAN's median miss was 20%, which misses our bar of 15%, LAK's 20% and HSE06's 18%. r²SCAN's were 20 to 26% too small at three Ga, 43% at the one Zn, and up to 17% too large at three O. With semicore potentials, which we tried afterwards, its median miss was 18%. We found none at In or H, or in a film.", "series": "Quadrupole couplings: single H atoms in oxygen vacancies in amorphous InGaZnO₄ of low density (4.75 g/cm³)", "cell": {"name": "cell 5, site 161", "atoms_with_no_defect": "In24 Ga24 Zn24 O96", "side_Å": 13.77, "film's_density_g/cm³": 4.75}, "charge": "−1", "hydrogen_is": "H on metal", "metals_about_the_vacant_site_in_the_perfect_film": "In2Ga", "atoms_within_4_Å_of_the_defect_or_described_below,_by_their_numbers_in_this_cell,_xyz_in_Å": "the vacant site: -0.20 0.15 -0.05; H 167: 0.00 0.00 0.00; Ga 41: 0.25 -0.22 -1.55; In 5: 0.80 0.09 2.06; O 98: -0.97 0.78 -2.50; O 113: -1.22 -0.08 2.43; O 102: 1.93 0.55 -1.89; O 109: 1.97 -1.51 1.34; O 161: 0.12 -2.00 -2.06; O 139: 1.95 1.65 1.35; O 155: -1.03 -2.97 0.73; Ga 33: -2.43 1.73 -1.84; O 77: -3.42 1.23 -0.38; In 12: 3.13 1.36 -0.37; In 19: -3.20 0.96 1.87; In 9: 0.86 -3.33 1.65; Zn 49: -0.48 -3.68 -1.03", "about_this_form": ["Its H is bonded as at charge +1, and metals nearby trap the two further electrons. Except in Ga-rich films with no In, such forms nearly always lie over their site's form at +1 in HSE06, even with the Fermi level at the conduction edge."], "nuclei": [{"nucleus": "²H of atom 167", "is": "an H on metal", "neighbours_(and_how_many_O_each_metal_has)": "Ga at 1.58 Å (3 O), In at 2.21 Å (4 O); nearest O at 2.72 and 2.76 Å", "C_Q_MHz": {"r²SCAN": 0.084, "LAK": 0.088, "HSE06": 0.085}, "η": {"r²SCAN": 0.07, "LAK": 0.07, "HSE06": 0.07}}, {"nucleus": "¹⁷O of atom 155", "is": "the most changed O within 4 Å", "neighbours_(and_how_many_O_each_metal_has)": "Ga at 1.81 Å (4 O), Zn at 1.98 Å (4 O), In at 2.14 Å (5 O)", "from_the_defect_Å": 3.23, "in_the_perfect_film": "Ga at 1.85 Å (4 O), Zn at 2.05 Å (4 O), In at 2.30 Å (5 O), In at 2.37 Å (5 O)", "moved_from_there_Å": 0.27, "in_the_perfect_film_in_r²SCAN": {"C_Q_MHz": -2.19, "η": 0.7}, "C_Q_MHz": {"r²SCAN": 4.77, "LAK": 4.34, "HSE06": 4.95}, "η": {"r²SCAN": 0.94, "LAK": 0.98, "HSE06": 0.96}}, {"nucleus": "⁷¹Ga of atom 41", "is": "the nearest metal to an H on metal", "neighbours": "O at 1.84, 1.86 and 1.88 Å; H at 1.58 Å; nearest metal Ga at 3.22 Å", "from_the_defect_Å": 1.58, "in_the_perfect_film": "O at 1.82, 1.84, 1.85 and 1.87 Å; nearest metal Ga at 3.21 Å", "moved_from_there_Å": 0.23, "in_the_perfect_film_in_r²SCAN": {"C_Q_MHz": -5.2, "η": 0.38}, "C_Q_MHz": {"r²SCAN": -9.6, "LAK": -9.4, "HSE06": -9.9}, "η": {"r²SCAN": 0.68, "LAK": 0.71, "HSE06": 0.72}}, {"nucleus": "¹¹⁵In of atom 19", "is": "a metal with a share of the trapped electrons", "neighbours": "O at 2.28 and 2.30 Å; nearest metal Zn at 3.39 Å", "from_the_defect_Å": 3.65, "in_the_perfect_film": "O at 2.07, 2.09, 2.10, 2.23 and 2.37 Å; nearest metal Ga at 2.90 Å", "moved_from_there_Å": 2.34, "s_electrons_gained_in_r²SCAN": 0.44, "in_the_perfect_film_in_r²SCAN": {"C_Q_MHz": 253, "η": 0.62}, "C_Q_MHz": {"r²SCAN": 298, "LAK": 286, "HSE06": 296}, "η": {"r²SCAN": 0.14, "LAK": 0.13, "HSE06": 0.16}}], "other_atoms_within_4_Å": {"columns": "the atom (and its neighbours), its distance from the defect in Å, C_Q in MHz in the perfect film in r²SCAN, the same here in r²SCAN, LAK and HSE06, and η here in r²SCAN", "rows": ["In 5 (4 O and 1 H, was 5 O) 2.21 -176 -250 -248 -268 0.35", "O 98 (InGa2) 2.64 5.31 5.39 4.90 5.61 0.25", "O 113 (In2Ga) 2.69 4.73 5.58 5.13 5.84 0.49", "O 102 (InGa2) 2.76 5.39 5.37 4.82 5.62 0.37", "O 109 (In2Ga) 2.82 5.12 5.14 4.70 5.41 0.68", "O 161 (Ga2Zn) 2.87 5.45 5.30 4.80 5.49 0.58", "O 139 (In2Zn) 2.89 5.11 4.98 4.64 5.11 0.40", "Ga 33 (4 O) 3.26 -12.8 13.9 13.9 14.6 0.43", "O 77 (InGaZn) 3.41 5.48 4.79 4.43 4.94 0.52", "In 12 (5 O) 3.43 111 79 77 84 0.36", "In 9 (5 O) 3.81 -209 233 230 250 0.33", "Zn 49 (4 O) 3.85 -18.9 -15.9 -16.1 -16.6 0.02"]}, "run_times": ["r²SCAN ground state, with core levels and field gradients, in VASP, 2 runs (168 atoms): 758 to 857 s each on 16 vCPUs (AMD EPYC, Intel Xeon).", "LAK ground state, with core levels and field gradients, in VASP (168 atoms): 1,072 s on 16 vCPUs (AMD EPYC).", "HSE06 ground state, with core levels and field gradients, in VASP (168 atoms): 2,713 s on 16 vCPUs (AMD EPYC)."]}